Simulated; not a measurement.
{"formula": "Sc4IrGe8", "space_group": "Pmm2", "property": "electric field gradients and quadrupole couplings", "method": {"name": "r²SCAN", "program": "dft", "known_error": "These runs use's own PAW data, which differ from the ground state's."}, "notes": ["The gradients are for atoms at rest. Vzz is the tensor's principal value of largest size. A coupling is the size of eQVzz/h, for the isotope's tabulated quadrupole moment Q (Stone, IAEA, INDC(NDS)-0833, 2021). A site's number counts its element's sites in the structure's order.", "Spin–orbit coupling is left out, which can move the gradients at and beside Ir. In our tests it moved some heavy elements' by next to nothing, and Bi's in Bi₂Se₃ by over half."], "caution": "Some of these results are doubtful; see the notes after them.", "values": {"sites": {"Sc1": {"Vzz_1e21_V_per_m2": 1.47, "asymmetry": 0.73, "isotope": "45Sc", "quadrupole_coupling_size_MHz": 7.83, "highest_NQR_line_MHz": 1.58}, "Sc2": {"Vzz_1e21_V_per_m2": 0.69, "asymmetry": 0.51, "isotope": "45Sc", "quadrupole_coupling_size_MHz": 3.65, "highest_NQR_line_MHz": 0.761}, "Sc3": {"Vzz_1e21_V_per_m2": -0.45, "asymmetry": 0.25, "isotope": "45Sc", "quadrupole_coupling_size_MHz": 2.38, "highest_NQR_line_MHz": 0.507}, "Sc4": {"Vzz_1e21_V_per_m2": 2.5, "asymmetry": 0.1, "isotope": "45Sc", "quadrupole_coupling_size_MHz": 13.3, "highest_NQR_line_MHz": 2.85}, "Ir": {"Vzz_1e21_V_per_m2": 1.93, "asymmetry": 0.19, "Vzz_axis": "along a", "isotope": "191Ir", "quadrupole_coupling_size_MHz": 38.0, "highest_NQR_line_MHz": 19.1}, "Ge1": {"Vzz_1e21_V_per_m2": -9.57, "asymmetry": 0.08, "isotope": "73Ge", "quadrupole_coupling_size_MHz": 45.3, "highest_NQR_line_MHz": 7.55}, "Ge2": {"Vzz_1e21_V_per_m2": 4.3, "asymmetry": 0.3, "isotope": "73Ge", "quadrupole_coupling_size_MHz": 20.4, "highest_NQR_line_MHz": 3.37}, "Ge3": {"Vzz_1e21_V_per_m2": 12.0, "asymmetry": 0.66, "isotope": "73Ge", "quadrupole_coupling_size_MHz": 56.9, "highest_NQR_line_MHz": 9.14}, "Ge4": {"Vzz_1e21_V_per_m2": 13.5, "asymmetry": 0.48, "isotope": "73Ge", "quadrupole_coupling_size_MHz": 64.0, "highest_NQR_line_MHz": 10.5}, "Ge5": {"Vzz_1e21_V_per_m2": -11.0, "asymmetry": 0.79, "isotope": "73Ge", "quadrupole_coupling_size_MHz": 52.0, "highest_NQR_line_MHz": 8.21}, "Ge6": {"Vzz_1e21_V_per_m2": 15.5, "asymmetry": 0.37, "isotope": "73Ge", "quadrupole_coupling_size_MHz": 73.3, "highest_NQR_line_MHz": 12.1}, "Ge7": {"Vzz_1e21_V_per_m2": 10.2, "asymmetry": 0.73, "isotope": "73Ge", "quadrupole_coupling_size_MHz": 48.4, "highest_NQR_line_MHz": 7.71}, "Ge8": {"Vzz_1e21_V_per_m2": -11.6, "asymmetry": 0.03, "isotope": "73Ge", "quadrupole_coupling_size_MHz": 54.8, "highest_NQR_line_MHz": 9.14}}}, "structure": {"cell": {"a": 3.86, "b": 3.941, "c": 15.659}, "sites": [["Sc", "1a", 0, 0, 0], ["Sc", "1b", 0, 0.5, 0.482], ["Sc", "1c", 0.5, 0, 0.2016], ["Sc", "1d", 0.5, 0.5, 0.6924], ["Ir", "1a", 0, 0, 0.7755], ["Ge", "1a", 0, 0, 0.3424], ["Ge", "1a", 0, 0, 0.624], ["Ge", "1b", 0, 0.5, 0.1588], ["Ge", "1b", 0, 0.5, 0.8685], ["Ge", "1c", 0.5, 0, 0.5203], ["Ge", "1c", 0.5, 0, 0.8711], ["Ge", "1d", 0.5, 0.5, 0.0522], ["Ge", "1d", 0.5, 0.5, 0.3393]], "relaxed_in": "r²SCAN", "starting_structure": "a guess, made by putting other elements into a known structure and scaling its cell"}, "ground_state": {"method": "r²SCAN", "program": "dft", "energy_above_hull_meV_per_atom": 109, "magnetic_order": "none"}, "notes_on_the_results": {"notes": ["At Ir, a coarser mesh of k-points changes the gradient by 16%.", "By Löwdin's projections in the DFT code, Ir's d orbitals hold 8.17 electrons, and dxy + dx²−y² − (dxz + dyz)/2 − dz² is −0.04, with z along the axis of Vzz. These counts move charge from anions to cations, so they compare only between sites with like neighbours, and to about 0.03 electron. A positive imbalance makes Vzz more positive, but uneven p orbitals, which aren't counted, often outweigh it.", "The gradient at Ir is less sure than the known error says.", "At Sc1, Sc2, Sc3, Sc4, Ge1, Ge2, Ge3, Ge4, Ge5, Ge6, Ge7 and Ge8, a coarser mesh of k-points may change the gradient by up to a quarter, or by 0.04 × 10²¹ V/m² where it is small."]}, "run_times": {"this_property": ["r²SCAN single point with electric field gradients (13 atoms, 792 k-points): 3.8 min on 4 vCPUs (Intel Xeon).", "r²SCAN single point with electric field gradients on a coarser k-mesh as a check (13 atoms, 392 k-points): 1.8 min on 4 vCPUs (Intel Xeon).", "r²SCAN single point (13 atoms, 392 k-points): 32 s on 16 vCPUs (AMD EPYC).", "Together these used 31 vCPU-minutes."]}}